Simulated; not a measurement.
{"formula": "SrHfO3", "space_group": "Pnma", "property": "effective masses", "method": {"name": "r²SCAN without spin–orbit coupling or phonons, as the bare bands' conductivity masses, averaged over each edge's carriers at 300 K", "program": "The DFT code and BoltzTraP2 26.3.1"}, "notes": ["A carrier's mass is the harmonic mean over directions.", "The distance to the next band is the least at one k-point, among the states within 0.1 eV of the edge.", "The remaining notes are on the crystal's structure and ground state.", "The gap in r²SCAN is typically 20 to 30% too narrow, by our tests.", "With spin–orbit coupling a gap in r²SCAN is usually too narrow, so it needn't be nearer the real one than the gap without."], "caution": "Some of these results are doubtful; see the notes after them.", "values": {"electron_mass_mₑ": 0.73, "electron_masses_by_direction_mₑ": {"along b": 0.52, "along a": 0.88, "along c": 0.93}, "electron_density_of_states_mass_mₑ": 0.87, "effective_density_of_conduction_states_at_300_K_per_cm3": 2e+19, "conduction_bottom_at": "Γ", "distance_to_the_next_conduction_band_eV": 0.01, "hole_mass_mₑ": 3.7, "hole_masses_by_direction_mₑ": {"along c": 3.2, "along a": 4.0, "along b": 4.1}, "hole_density_of_states_mass_mₑ": 9.9, "effective_density_of_valence_states_at_300_K_per_cm3": 7.8e+20, "valence_top_at": "Γ", "distance_to_the_next_valence_band_eV": 0.0}, "structure": {"cell": {"a": 5.798, "b": 8.164, "c": 5.769}, "sites": [["Sr", "4c", 0.0264, 0.25, 0.4943], ["Hf", "4a", 0, 0, 0], ["O", "4c", 0.4848, 0.25, 0.5696], ["O", "8d", 0.2178, 0.5365, 0.7176]], "relaxed_in": "r²SCAN", "starting_structure": "a calculated one from the Materials Project"}, "ground_state": {"method": "r²SCAN", "program": "dft", "energy_above_hull_meV_per_atom": 0, "magnetic_order": "none"}, "notes_on_the_results": {"on_the_method": {"known_error": "We have no test on bands as narrow as its holes', whose masses depend strongly on the functional, and whose real carriers often hop as small polarons, while in our tests the electrons' masses of 12 semiconductors were 8% off HSE06's."}}, "run_times": {"this_property": ["r²SCAN single point with band energies, 6 runs (20 atoms, 36 k-points): from 8 s (bands at 72 k-points) to 46 s (bands at 263 k-points) on 16 vCPUs, summing to 2.4 min.", "BoltzTraP2, band interpolation and Boltzmann transport (20 atoms, 13 bands, 599 irreducible k-points): 19 s on 4 vCPUs (AMD EPYC).", "Together these used 39 vCPU-minutes."]}}